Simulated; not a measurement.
{"formula": "Hf2Zr2C3", "space_group": "C2/m", "property": "surface energy and work function", "of": {"face": "(1 0 0)", "termination": "half a plane of C, with Zr at 1.34 Å beneath it as cut"}, "method": {"name": "r²SCAN on a slab", "program": "dft", "known_error": "In our r²SCAN tests, work functions were 0.2 eV too low on average and up to 0.7 (37 faces of 16 crystals), and five elements' mean surface energies within 21% of measurement; compounds' are untested."}, "notes": ["The surface stress is rough: in our test on one face of a metal, it went from 0.8 to 1.9 N/m with the mesh and the thickness.", "The cut leaves half of one plane on each side, and a face that ends in a whole plane can have very different values.", "The slab is bare and stoichiometric. A learned potential (PET-OMat) chose its cut and starting positions, from which r²SCAN relaxed it. A reconstruction may have been missed, and no other thickness was tried.", "The values leave out spin–orbit coupling."], "structure": {"cell": {"a": 10.983, "b": 3.335, "c": 5.704, "beta": 100.93}, "sites": [["Hf", "4i", 0.1347, 0, 0.3637], ["Zr", "4i", 0.3759, 0, 0.118], ["C", "2a", 0, 0, 0], ["C", "4i", 0.2521, 0, 0.7438]], "relaxed_in": "r²SCAN", "starting_structure": "a calculated one from the Alexandria database", "slab": {"atoms": 42, "thickness_A": 16.2, "surface_cell": {"a": 5.7, "b": 6.67, "gamma": 90.0}}}, "values": {"surface_energy_J_per_m2": 2.73, "work_function_eV": 4.78, "tensile_surface_stress_averaged_over_directions_N_per_m": 0.8, "outer_atoms_move_out_from_slab_middle_A": {"C": -0.29}}, "ground_state": {"method": "r²SCAN", "program": "dft", "energy_above_hull_meV_per_atom": 18, "magnetic_order": "none"}, "notes_on_the_results": {"notes": ["The cut breaks 21.0 Hf–Zr (3.36 Å), 10.5 Zr–C (2.33 Å), 5.3 Hf–C (2.31 Å), 5.3 Hf–Hf (3.59 Å) and 5.3 Zr–Zr (3.26 Å) bonds per nm², for the two new faces together.", "Another cut of this face gives 3.07 J/m², as the mean of its two sides."]}, "run_times": {"this_property": ["The learned potential PET-OMat, first guess at the structure, which DFT may not use (7 atoms): 6 s on 4 vCPUs (AMD EPYC).", "The learned potential PET-OMat, screening and relaxations of candidate slabs, 3 runs (at most 112 atoms): from 47 s (1 face) to 2.6 min (15 faces) on 16 vCPUs (AMD EPYC), summing to 4.2 min.", "r²SCAN relaxation in a fixed cell, 4 runs (cell with vacuum): from 51 s (21 atoms, 121 k-points, 6 steps) to 2.0 min (42 atoms, 42 k-points, 6 steps) on 16 vCPUs (Intel Xeon), summing to 4.8 min.", "r²SCAN single point, 8 runs: from 29 s (7 atoms, 2,210 k-points) to 3.2 min (42 atoms, 90 k-points, cell with vacuum) on 16 vCPUs, summing to 9.5 min.", "Together these used 5.0 vCPU-hours.", "These runs were for 4 cuts of its faces together."]}}